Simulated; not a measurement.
{"formula": "Ba(C2H2O4)(C2O4)·2H2O", "space_group": "C2/c", "property": "band gap under pressure", "method": {"name": "r²SCAN+rVV10, from cells of slightly less and more volume with the shape and atoms relaxed, at 0 K", "program": "dft", "known_error": "In our tests of r²SCAN on nine mostly stiff crystals without moments, the gap's dE/d ln V was on average 1.0 eV from the measured one and its dE/dP 7 meV per GPa, though a soft crystal's error per GPa can be many times that."}, "notes": ["The remaining notes are on the crystal's structure and ground state.", "The gap in r²SCAN+rVV10 is typically 20 to 30% too narrow, by our tests."], "caution": "Some of these results are doubtful; see the notes after them.", "values": {"gap_slope_with_pressure_meV_per_GPa": 37.6, "gap_slope_with_log_volume_eV": -1.25, "least_direct_gap_slope_with_log_volume_eV": null, "hydrostatic_bulk_modulus_GPa": 33.2}, "structure": {"cell": {"a": 14.295, "b": 5.323, "c": 12.261, "beta": 116.15}, "sites": [["Ba", "4e", 0, 0.1613, 0.25], ["H", "8f", 0.1076, 0.0841, 0.0452], ["H", "8f", 0.1901, 0.2655, 0.8137], ["H", "8f", 0.2324, 0.0814, 0.7489], ["C", "8f", 0.0239, 0.3875, 0.9818], ["C", "8f", 0.2341, 0.1619, 0.5391], ["O", "8f", 0.0111, 0.3575, 0.8776], ["O", "8f", 0.0772, 0.2418, 0.0737], ["O", "8f", 0.1372, 0.1195, 0.4971], ["O", "8f", 0.1881, 0.0896, 0.7901], ["O", "8f", 0.197, 0.4233, 0.3646]], "relaxed_in": "r²SCAN+rVV10", "starting_structure": "a calculated one from the Materials Project"}, "ground_state": {"method": "r²SCAN+rVV10", "program": "dft", "energy_above_hull_meV_per_atom": 49, "band_gap_eV": 3.75, "magnetic_order": "none"}, "notes_on_the_results": {"notes": ["With 2% less and more volume (steps of 0.02 in ln V), and the shape and atoms relaxed, the pressure changes by +0.70 and −0.63 GPa, which is a bulk modulus of 33.2 GPa. Each 1% of volume changes a by 0.19%, b by 0.35% and c by 0.42%, and the angles too.", "The r²SCAN+rVV10 gap changes by +22 meV when squeezed and by −28 meV when stretched, so dE/d ln V is −1.25 eV and dE/dP is 37.6 meV per GPa.", "The least direct gap changes by +11 meV when squeezed and by −19 meV when stretched. Those make no single slope. The squeezed side alone gives a dE/d ln V of −0.54 eV and the stretched side −0.97, and neither counts as a result."]}, "run_times": {"this_property": ["r²SCAN+rVV10 relaxation in a fixed cell, 7 runs (42 atoms, 108 k-points): from 27 s (4 steps) to 45 s (7 steps) on 16 vCPUs (AMD EPYC), summing to 4.5 min.", "r²SCAN+rVV10 single point with band energies, 3 runs (42 atoms, 30 k-points, bands at 27 k-points): 11 to 12 s each on 16 vCPUs (AMD EPYC), summing to 34 s.", "Together these used 80 vCPU-minutes."]}}